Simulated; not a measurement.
{"formula": "Ra2AcRuO6", "space_group": "C2/m", "property": "band gap", "method": {"name": "HSE06, without phonons or spin–orbit coupling", "program": "dft", "known_error": "In our one test on a magnet of a 4d or 5d metal HSE06's gap was about 2 eV wider than the measured one, and in 44 magnetic insulators of 3d metals it missed by 0.7 eV on average."}, "notes": ["Whether the gap is direct is judged in the zone of the magnetic cell, which is twice as large as the crystal's primitive cell and folds its bands.", "Excitations within a partly filled d shell can absorb light far below this gap.", "Spin–orbit coupling, which is left out, may change this gap.", "The remaining notes are on the crystal's structure and ground state.", "Nearly all the compounds of Ra from which the hull is built are copies of like elements' compounds, so a missing competing phase is likelier than usual.", "The magnetic orders were compared without spin–orbit coupling, which is strong on Ru, and can change which is lowest.", "r²SCAN can choose the wrong magnetic order, or give one to a crystal that really has none."], "structure": {"cell": {"a": 10.72, "b": 6.178, "c": 6.223, "beta": 125.29}, "sites": [["Ra", "4i", 0.2487, 0, 0.7474], ["Ac", "2a", 0, 0, 0], ["Ru", "2d", 0, 0.5, 0.5], ["O", "4i", 0.2769, 0, 0.2424], ["O", "8j", 0.018, 0.2753, 0.2958]], "relaxed_in": "r²SCAN", "starting_structure": "a guess, made by putting other elements into another crystal's structure, with its cell estimated from like compounds, by learned potentials and a fit to DFT's volumes"}, "values": {"band_gap_eV": 2.5, "gap_type": "indirect", "least_direct_gap_eV": 2.59, "band_gap_with_spin_orbit_eV": null}, "ground_state": {"method": "r²SCAN", "program": "dft", "energy_above_hull_meV_per_atom": 0, "band_gap_eV": 1.24, "band_gap_with_spin_orbit_eV": 1.24, "magnetic_order": "antiferromagnetic"}, "notes_on_the_results": {"notes": ["HSE06 with spin–orbit coupling isn't set up here for magnets. The change that the coupling makes in r²SCAN would leave a gap of 2.49 eV, but what it does to this partly filled shell there needn't hold in HSE06."]}, "run_times": {"this_property": ["HSE06 single point with band energies (20 atoms, 12 k-points, bands at 9 k-points, spin-polarised): 25 s on 32 vCPUs (AMD EPYC)."]}}